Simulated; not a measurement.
{"step": "RhF6* + SiH3* → RhF5* + SiH3F*", "face": "MnP-type RhSi(011)", "about": "Part of a network of reactions for the thermal atomic layer deposition of RhSi on itself. The slab was cut from the crystal at rev-vdW-DF2's lattice (a = 5.570, b = 3.107, c = 6.393 Å), and is 7.0 Å thick, with its lowest 50% of atoms held and Si outermost. In rev-vdW-DF2 it had the lowest surface energy of 38 endings of 9 low-index faces that aren't polar, each in its smallest cell, at chemical potentials midway between those of the film's equilibria with its two neighbouring solids. In rev-vdW-DF2's tests of this slab with Cl, CO and an adatom, a finer k-mesh than the energies' moved an energy of adsorption by up to 0.02 eV (1.2%), and more held layers by 0.05 eV (3.8%), where the percentages are of those energies' mean size. The film is taken to be this form of the crystal, though it may grow in another, or be amorphous.", "method": "Plane-wave PAW DFT in our DFT code. rev-vdW-DF2 made the structures and vibrations, from starts that learned potentials proposed, and r²SCAN+rVV10, optB88-vdW and RPBE are single points on those structures. optB88-vdW is close kin to rev-vdW-DF2, so their agreement shows little, and RPBE has no dispersion, so it binds large fragments too weakly. A star marks what is adsorbed. Each fragment is alone in its cell on a clean face, where a film that grows is crowded and rough. Energies are electronic, with no zero-point energy unless they say so. The slab is Rh48Si48, with its lowest 48 atoms held, in a cell of 1.58 nm² by 25 Å, with a dipole correction. Its k-mesh is 2×2 shifted for structures and 2×2 shifted for energies, which are extrapolated from a Gaussian smearing of 0.2 eV. Each energy had a search for lower electronic states. rev-vdW-DF2's also tested for a magnet, and the other methods have spin only where it found one. Wavenumbers are with the slab held still, so by the reduced mass the stretch of a bond to one of its atoms is too low, by up to about half where that atom is much the lighter. Reactants and products are each at their lowest found, and apart, from runs that aren't among those timed here. For a metal complex that any cycle doses, a whole silane, H2, O2, O3 and N2O, that is only among the forms in which it lands from the gas. Atoms count as bonded within 1.22 times the sum of their covalent radii plus 0.1 Å, and hollows of different stacking aren't told apart.", "search": "The learned potential PET-MAD began 36 scans and 80 guesses with the bonds half made, and refined the lowest. Another learned potential climbed from 32 copies of the lowest tops. DFT tried 1 of the lowest paths, and a lower one may exist. Moves between sites and conformers are taken to be faster than the step. One calculator jumped between all these structures, which is the likely cause of any warning on its trajectory's energy.", "known_errors": ["Against 15 barriers of small molecules on Ru, Rh, Ir and NiAl, derived from measurements (three are those of functionals that match molecular beams, one of them RPBE), the mean absolute error was 0.41 eV (46% of the mean size) in rev-vdW-DF2, 0.50 (55%) in r²SCAN+rVV10, 0.35 (39%) in optB88-vdW and 0.16 (18%) in RPBE. On average rev-vdW-DF2 put the 7 from the gas 0.56 eV (77%) too low, the 5 splittings on the surface 0.29 eV (31%) too low and the 3 recombinations 0.28 eV (22%) too high. In rev-vdW-DF2, 29 differences between them of over 0.2 eV (0.87 on average) were 58% off, and 86% had the right sign. So rev-vdW-DF2 missed our pass mark (0.2 eV and 25%, with differences under 50% off and 85% right in sign). RPBE met it. Trends between faces are barely tested. No measured case had a halogen, a precursor or a large ligand, or was on Mo or a silicide.", "In all 26 whole reactions that were checked against tabulated enthalpies (of metal halides, carbonyls and RuO₄), all four methods put the way from the gaseous precursor to the film too far uphill, by a mean 1.6 to 1.9 eV a molecule (47% to 57% of the mean size). Their spread doesn't show this error, and how it's shared among the steps is unknown.", "A random 162 steps were searched again on PET-MAD alone, about three times as hard and from another seed. In rev-vdW-DF2 its top was over 0.1 eV lower (about 14% of a typical barrier) in 24, and that much higher in 11. Only 10 of the lower ones were converged saddles that lead to the products, and those were at most 0.5 eV lower.", "As a test of the program alone, VASP made r²SCAN+rVV10 single points on the same structures for 1099 steps of smaller fragments without spin. Its barriers differed from our DFT code's by a mean 0.004 eV (0.6% of their mean size), and by at most 0.03."], "outcome": "On the lowest proposed path DFT couldn't converge this step's saddle, so the barrier is only an estimate, which may be too high or too low. The top is no stationary point: DFT relaxed it with its reacting coordinates held where PET-MAD's path was highest, and with springs on any other bond within the adsorbate that was about to part. ", "reaction_energy_eV": {"rev-vdW-DF2": -1.8, "r²SCAN+rVV10": -2.05, "optB88-vdW": -1.77, "RPBE": -1.51, "range": "0.54 eV, 30% of their mean size (0.28 eV without RPBE)", "signs": "agree"}, "in_rev-vdW-DF2": {"apart": {"RhF6*": "F to 1 Si (×2); F to 1 Rh", "SiH3*": "Si to 2 Rh; H to 1 Rh", "RhF5*": "Rh to 1 Rh and 2 Si; F to 1 Si (×2); F to 1 Rh", "SiH3F*": "Si to 1 Rh and 1 Si; H to 1 Si; H to 1 Rh"}, "at_the_top": {"bonds_to_the_slab_Å": {"F2–Si(s)": [1.77], "F4–Si(s)": [1.65], "F6–Si(s)": [1.73], "Si8–Rh(s)": [2.33, 2.52], "Si8–Si(s)": [2.53], "H9–Si(s)": [1.67], "H11–Rh(s)": [1.8]}, "own_bonds_Å": {"Rh1–F2": 2.14, "Rh1–F3": 1.87, "Rh1–F5": 1.87, "Rh1–F6": 2.21, "Rh1–F7": 1.87, "Si8–H9": 1.77, "Si8–H10": 1.49, "Si8–H11": 1.65}, "bader_charge_e": -2.39, "bader_charges_e": {"Rh1": 1.52, "F2": -0.8, "F3": -0.52, "F4": -0.87, "F5": -0.51, "F6": -0.82, "F7": -0.5, "Si8": 1.79}, "work_function_eV": {"clean": 4.84, "with_it": 6.39}, "d_band_centre_of_the_bonded_atoms_when_clean_eV": -2.06, "largest_move_of_a_slab_atom_Å": 0.42, "wavenumbers_cm-1": "12i 13 44 80 89 104 119 131 140 150 162 177 194 196 236 301 313 340 398 429 482 497 512 576 598 601 631 734 926 1155 1438 1459 2150", "structure_Å": "Rh1 0.00 0.00 3.39; F2 -0.74 1.07 1.68; F3 0.82 -1.21 4.56; F4 -2.68 -1.61 1.71; F5 -1.54 0.01 4.45; F6 1.42 0.03 1.69; F7 0.84 1.65 3.69; Si8 -5.21 -0.54 1.24; H9 -6.51 0.55 1.74; H10 -5.06 -1.11 2.61; H11 -4.09 0.67 1.20; Si(s) 0.37 0.53 0.41; Si(s) -2.14 -2.00 0.20; Rh(s) -6.19 -1.27 -0.74; Rh(s) -4.52 1.17 -0.48; Si(s) -6.92 0.99 0.19"}}, "notes": ["RhF6* is taken as it lands from the gas, with no full bond from its Rh to the slab. A form with one may be much lower, and may be the one in which it lands on another face."], "run_times": ["a search for a fragment's poses with the learned potential PET-MAD (103 atoms): 1,405 s on 16 vCPUs (AMD EPYC).", "a search for a step's saddles with the learned potential PET-MAD (107 atoms): 4,134 s on 16 vCPUs (Intel Xeon).", "rev-vdW-DF2 search for a saddle and its ends in our DFT code, with the learned potential PET-MAD choosing the steps (107 atoms): 1,658 s on 16 vCPUs (Intel Xeon).", "rev-vdW-DF2 relaxation of a slab in our DFT code (96 atoms): 34 s on 16 vCPUs (AMD EPYC).", "rev-vdW-DF2 single point on a slab in our DFT code, with a search for lower electronic states, 3 runs (96 to 107 atoms): 30 to 482 s each on 16 vCPUs (AMD EPYC, Intel Xeon).", "r²SCAN+rVV10 single point on a slab in our DFT code, with a search for lower electronic states, 2 runs (96 to 107 atoms): 138 to 200 s each on 16 vCPUs (AMD EPYC).", "optB88-vdW single point on a slab in our DFT code, with a search for lower electronic states, 2 runs (96 to 107 atoms): 26 to 95 s each on 16 vCPUs (AMD EPYC).", "RPBE single point on a slab in our DFT code, with a search for lower electronic states, 2 runs (96 to 107 atoms): 19 to 56 s each on 16 vCPUs (AMD EPYC).", "searches for saddles and their ends with a learned potential, and not DFT (107 atoms): 58 s on one shared H100.", "rev-vdW-DF2 force constants of an adsorbate by finite differences in our DFT code, 2 runs (107 atoms): 659 to 1,452 s each on 16 vCPUs (AMD EPYC, Intel Xeon)."]}